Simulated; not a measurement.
{"formula": "NaAgBrCl", "space_group": "P-6m2", "property": "effective masses", "method": {"name": "r²SCAN+rVV10 without spin–orbit coupling or phonons, as the bare bands' conductivity masses, averaged over each edge's carriers at 300 K", "program": "The DFT code and BoltzTraP2 26.3.1", "known_error": "In our tests against HSE06 with spin–orbit coupling, r²SCAN's mean masses were 8% off for the electrons of 12 semiconductors and 13% off for the holes of nine, which were mostly too light."}, "notes": ["A carrier's mass is the harmonic mean over directions.", "The distance to the next band is the least at one k-point, among the states within 0.1 eV of the edge.", "The remaining notes are on the crystal's structure and ground state.", "r²SCAN+rVV10 puts Cu's and Ag's filled d levels too high, so such a compound's gap is typically 1 to 2 eV too narrow, and can close."], "values": {"electron_mass_mₑ": 0.31, "electron_masses_by_direction_mₑ": {"in the ab plane": 0.28, "along c": 0.38}, "electron_density_of_states_mass_mₑ": 0.31, "effective_density_of_conduction_states_at_300_K_per_cm3": 4.2e+18, "conduction_bottom_at": "Γ", "distance_to_the_next_conduction_band_eV": 3.06, "hole_mass_mₑ": 1.0, "hole_masses_by_direction_mₑ": {"in the ab plane": 4.4, "along c": 0.41}, "hole_density_of_states_mass_mₑ": 3.1, "effective_density_of_valence_states_at_300_K_per_cm3": 1.4e+20, "valence_top_at": "H", "distance_to_the_next_valence_band_eV": 1.04}, "structure": {"cell": {"a": 4.666, "c": 5.805}, "sites": [["Na", "1a", 0, 0, 0], ["Ag", "1d", "1/3", "2/3", 0.5], ["Br", "1b", 0, 0, 0.5], ["Cl", "1c", "1/3", "2/3", 0]], "relaxed_in": "r²SCAN+rVV10", "starting_structure": "a calculated one, made by putting other elements into a structure from the Materials Project or the Crystallography Open Database and relaxing it with the learned potential PET-OMat"}, "ground_state": {"method": "r²SCAN+rVV10", "program": "dft", "energy_above_hull_meV_per_atom": 98, "magnetic_order": "none"}, "notes_on_the_results": {"notes": ["The remaining notes are on the crystal's structure and ground state.", "The crystal's relaxation began in space group P3m1 with 4 atoms in the primitive cell, and ended within 0.03 Å of the higher symmetry of space group P-6m2."]}, "run_times": {"this_property": ["r²SCAN+rVV10 single point with band energies, 6 runs (4 atoms, 100 k-points): from 10 s (bands at 60 k-points) to 24 s (bands at 320 k-points) on 4 vCPUs (Intel Xeon), summing to 99 s.", "BoltzTraP2, band interpolation and Boltzmann transport (4 atoms, 3 bands, 517 irreducible k-points): 41 s on 4 vCPUs (AMD EPYC).", "Together these used 9.3 vCPU-minutes."]}}